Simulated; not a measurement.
{"formula": "AgCu4F7", "space_group": "Imm2", "property": "magnetic ground state among collinear orders", "method": {"name": "r²SCAN", "program": "dft", "known_error": "On insulators without a U in our tests, it told rightly whether a magnet has a net moment or is an antiferromagnet in 124 of 135, missed measured ordered moments by 0.4 μB on average, and gave an order to 9 of 22 that really have none. Its competing phases and elements may have used any of our builds. Put on one zero, their energies agreed within 0.13 meV per atom in nine of ten, but about one magnetic run in fifty ended in another state."}, "notes": ["The moments are spins alone, and a site's is that within a sphere whose radius is about 0.4 of its atom's shortest bond.", "A label such as Cu1 counts that element's sites, in the structure's order."], "caution": "Some of these results are doubtful; see the notes after them.", "structure": {"cell": {"a": 3.83, "b": 16.281, "c": 4.805}, "sites": [["Ag", "2a", 0, 0, 0], ["Cu", "4d", 0, 0.2419, 0.4811], ["Cu", "4d", 0, 0.4244, 0.1596], ["F", "2b", 0, 0.5, 0.8542], ["F", "4d", 0, 0.1274, 0.4996], ["F", "4d", 0, 0.2575, -0.0161], ["F", "4d", 0, 0.3579, 0.4765]], "relaxed_in": "r²SCAN", "starting_structure": "a calculated one from the Alexandria database"}, "values": {"magnetic_order": "antiferromagnetic", "kind_of_order_is_decided_in_this_method": true, "net_moment_μB_per_formula_unit": 0.0, "site_moments_μB": {"Cu1": [0.66, -0.66], "Cu2": [0.14, -0.14], "F2": [0.06, -0.06], "F4": [0.04, -0.04]}, "list_of_orders": [{"order": "parallel spins", "energy_meV_per_magnetic_atom": 0}, {"order": "spins opposed in half of the Cu1–Cu1 pairs at 3.08 Å, all at 3.88 Å and none at 4.77 Å", "energy_meV_per_magnetic_atom": 3.7}, {"order": "the ground state's order (spins opposed in half of the Cu1–Cu1 pairs at 3.08 Å, all at 3.88 Å and all at 4.77 Å)", "energy_meV_per_magnetic_atom": 4.0}]}, "ground_state": {"method": "r²SCAN", "program": "dft", "energy_above_hull_meV_per_atom": 120}, "notes_on_the_results": {"notes": ["By their coarse meshes of k-points, the list's energies can be several meV off.", "Spins are opposed in half of the Cu1–Cu1 pairs at 3.08 Å and in all at 3.83 Å. The pairs that F bridges at over 140° are Cu–F–Cu at 3.83 Å (179°) and 4.80 Å (168°), all opposed.", "This is the lowest state found from 14 collinear starts. The list's distances and energies, per magnetic atom, are from rougher runs with fewer k-points, on the structure relaxed from parallel spins. With the two compared states relaxed and with the full k-points, this state lies 21 meV per magnetic atom below parallel spins. The list leaves out further states, from +4.9 up. In the list, the state at 0 is a metal. The atoms that count as magnetic here are half of the Cu.", "This order ends lower than in the list, after a relaxation that strains the crystal by up to 1.5% and shifts atoms by up to 0.07 Å.", "Without a U, the gap in r²SCAN of a compound with moments on an open d shell can be several times too narrow."]}}